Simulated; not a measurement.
{"formula": "Zr3Mn8Zn", "space_group": "P3m1", "property": "electric field gradients and quadrupole couplings", "method": {"name": "r²SCAN", "program": "dft", "known_error": "In our tests on 74 crystals, none a known magnet or with a U, 83 quadrupole couplings lay typically 10% from the measured ones, but small ones can be far off, and in four salts with nearly degenerate d orbitals Fe's Mössbauer splittings were mostly 1.6 to 3 times too large."}, "notes": ["The gradients are for atoms at rest. Vzz is the tensor's principal value of largest size. A coupling is the size of eQVzz/h, for the isotope's tabulated quadrupole moment Q (Stone, IAEA, INDC(NDS)-0833, 2021). A site's number counts its element's sites in the structure's order.", "The remaining notes are on the crystal's structure and ground state.", "r²SCAN can give a metal moments that are too large, or that the real one lacks, and can choose the wrong order.", "r²SCAN's large moments on Mn made several metals' volumes over 5% too large in our tests."], "caution": "Some of these results are doubtful; see the notes after them.", "structure": {"cell": {"a": 5.182, "c": 8.238}, "sites": [["Zr", "1a", 0, 0, 0], ["Zr", "1a", 0, 0, 0.3636], ["Zr", "1b", "1/3", "2/3", 0.5196], ["Mn", "1c", "2/3", "1/3", 0.4355], ["Mn", "1c", "2/3", "1/3", 0.9368], ["Mn", "3d", 0.4954, 0.5046, 0.1879], ["Mn", "3d", 0.8376, 0.1624, 0.6896], ["Zn", "1b", "1/3", "2/3", 0.8824]], "relaxed_in": "r²SCAN", "starting_structure": "a calculated one, made by putting other elements into a structure from the Materials Project or the Crystallography Open Database and relaxing it with the learned potential PET-OMat"}, "values": {"sites": {"Zr1": {"Vzz_1e21_V_per_m2": -4.26, "asymmetry": 0.35, "isotope": "91Zr", "quadrupole_coupling_size_MHz": 18.1, "highest_NQR_line_MHz": 5.32}, "Zr2": {"Vzz_1e21_V_per_m2": -1.56, "asymmetry": 0.06, "isotope": "91Zr", "quadrupole_coupling_size_MHz": 6.66, "highest_NQR_line_MHz": 2.0}, "Zr3": {"Vzz_1e21_V_per_m2": -1.73, "asymmetry": 0.0, "isotope": "91Zr", "quadrupole_coupling_size_MHz": 7.38, "highest_NQR_line_MHz": 2.21}, "Mn1": {"Vzz_1e21_V_per_m2": -3.25, "asymmetry": 0.13, "Vzz_axis": "along c", "isotope": "55Mn", "quadrupole_coupling_size_MHz": 25.9, "highest_NQR_line_MHz": 7.75}, "Mn2": {"Vzz_1e21_V_per_m2": -4.89, "asymmetry": 0.12, "Vzz_axis": "along c", "isotope": "55Mn", "quadrupole_coupling_size_MHz": 39.0, "highest_NQR_line_MHz": 11.7}, "Mn3": {"Vzz_1e21_V_per_m2": 2.83, "asymmetry": 0.31, "isotope": "55Mn", "quadrupole_coupling_size_MHz": 22.6, "highest_NQR_line_MHz": 6.65}, "Mn4": {"Vzz_1e21_V_per_m2": -3.42, "asymmetry": 0.72, "isotope": "55Mn", "quadrupole_coupling_size_MHz": 27.3, "highest_NQR_line_MHz": 7.57}, "Zn": {"Vzz_1e21_V_per_m2": -1.61, "asymmetry": 0.79, "isotope": "67Zn", "quadrupole_coupling_size_MHz": 4.76, "highest_NQR_line_MHz": 1.3}}}, "ground_state": {"method": "r²SCAN", "program": "dft", "energy_above_hull_meV_per_atom": 62, "magnetic_order": "antiferromagnetic"}, "notes_on_the_results": {"notes": ["By Löwdin's projections, Mn1's d orbitals hold 5.62 electrons, and dxy + dx²−y² − (dxz + dyz)/2 − dz² is −0.05, with z along the axis of Vzz; Mn2's d orbitals hold 5.68 electrons, and dxy + dx²−y² − (dxz + dyz)/2 − dz² is +0.01, with z along the axis of Vzz; Mn4's d orbitals hold 5.67 electrons, and dxy + dx²−y² − (dxz + dyz)/2 − dz² is −0.05, with z along the axis of Vzz. These counts move charge from anions to cations, so they compare only between sites with like neighbours, and to about 0.03 electron. A positive imbalance makes Vzz more positive, but uneven p orbitals, which aren't counted, often outweigh it.", "At Zr1, Zr2, Zr3 and Zn, a coarser mesh of k-points may change the gradient by up to a quarter, or by 0.04 × 10²¹ V/m² where it is small.", "The gradients are those of the magnetic state, whose order, uneven filling of the orbitals or slight distortion can give a site a gradient or an asymmetry that the structure's symmetry forbids. Where it makes a site's atoms differ, the largest is given. Vzz runs from +2.32 to +2.83 at Mn3 and from −3.42 to −3.24 at Mn4. An NQR line leaves out the hyperfine field of that order, which would split it.", "The remaining notes are on the crystal's structure and ground state.", "A non-collinear magnetic order, of which none was calculated, is likely to be lower.", "In its magnetic order, a distortion strains the crystal by up to 1.1% and shifts atoms by up to 0.09 Å, which is averaged out in the structure that is given."]}, "run_times": {"this_property": ["r²SCAN single point with electric field gradients, 2 runs (24 atoms, spin-polarised): 3.9 min (216 k-points) and 23 min (504 k-points) on 16 vCPUs (AMD EPYC).", "r²SCAN single point (24 atoms, 216 k-points, spin-polarised): 5.0 min on 16 vCPUs (AMD EPYC).", "Together these used 8.4 vCPU-hours."]}}